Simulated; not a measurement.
{"formula": "BaAgIn2Sn", "space_group": "I4mm", "property": "relaxed structure and formation energy", "method": {"name": "r²SCAN", "program": "dft", "known_error": "On alloys and other crystals with few anions or none in our tests, it missed measured formation enthalpies by 0.05 eV per atom and volumes by 1.5% on average. Its competing phases and elements may have used one too. Put on one zero, their energies agreed within 0.13 meV per atom in nine of ten, but about one magnetic run in fifty ended in another state."}, "notes": ["A learned potential took the relaxation's first steps, and DFT finished it. No distortion of lower symmetry was looked for, except any that an order of spins or orbitals brings, so the crystal may be unstable against one.", "The values with spin–orbit coupling rest on a further run, with no atom moved. All the others leave it out.", "The hull is built from a list of measured and predicted phases of these elements, in the same method. Most of those were relaxed by a learned potential and then loosely by DFT, which in a few left the potential's cell as it was.", "In our tests the cohesive energies of 22 transition metals missed by 0.4 eV per atom on average, and a compound carries its elements' errors in proportion.", "The states at the Fermi level are averaged over about 0.1 eV.", "The formation energy is relative to bcc Ba, fcc Ag, tetragonal In and grey Sn.", "Our list of phases has no other structure of this formula, so none was compared.", "r²SCAN puts grey tin, the reference for Sn, about 0.1 eV per atom too far below white tin, the metal (against the real difference in Mehl et al., arXiv:2010.07168). So a metal's formation energy can be about 0.1 eV too high for each Sn atom, as our fit to measured intermetallics also finds, with a wide scatter. That changes its energy above the hull only where elemental Sn is a competing phase."], "values": {"formation_energy_eV_per_atom": -0.498, "energy_above_hull_meV_per_atom": 0, "cohesive_energy_eV_per_atom": 3.09, "band_gap_eV": 0.0, "states_at_fermi_level_per_eV_per_atom": 0.23, "unenhanced_sommerfeld_coefficient_mJ_per_K2_per_mol_of_atoms": 0.54, "density_g_per_cm3": 6.92, "volume_Å3_per_atom": 28.49, "magnetic_order": "none", "formation_energy_with_spin_orbit_eV_per_atom": -0.501, "band_gap_with_spin_orbit_eV": 0.0, "states_at_fermi_level_with_spin_orbit_per_eV_per_atom": 0.23, "dimensions_of_bonding": 3, "is_polar": true, "nearest_neighbours_Å": {"Ag–Sn": 2.79, "Ag–In": 2.85, "Ba–Sn": 3.65}, "neighbours": {"Ba": "4 Sn at 3.65 Å, 4 Ag at 3.68 Å and 8 In (4 at 3.81 and 4 at 4.03 Å)", "Ag": "1 Sn at 2.79 Å, 4 In at 2.85 Å and 4 Ba at 3.68 Å", "In": "2 Ag at 2.85 Å, 2 Sn at 3.04 Å, 4 In at 3.39 Å and 4 Ba (2 at 3.81 and 2 at 4.03 Å) [distorted cuboctahedron]", "Sn": "1 Ag at 2.79 Å, 4 In at 3.04 Å and 4 Ba at 3.65 Å"}, "lowest_mixture_of_other_formulas": [{"formula": "BaIn4", "space_group": "I4/mmm", "share_of_atoms": 0.5, "formation_energy_eV_per_atom": -0.513, "structure_is_from": "the Materials Project"}, {"formula": "BaAg2Sn2", "space_group": "I4/mmm", "share_of_atoms": 0.5, "formation_energy_eV_per_atom": -0.432, "structure_is_from": "the Materials Project"}], "energy_above_that_mixture_meV_per_atom": -26}, "structure": {"cell": {"a": 4.792, "c": 12.408}, "sites": [["Ba", "2a", 0, 0, 0], ["Ag", "2a", 0, 0, 0.3849], ["In", "4b", 0, 0.5, 0.2609], ["Sn", "2a", 0, 0, 0.6095]], "relaxed_in": "r²SCAN", "before_relaxation": {"source": "a calculated one from the Open Quantum Materials Database", "space_group": "I4mm", "cell": {"a": 4.927, "c": 12.003}, "sites": [["Ba", "2a", 0, 0, 0], ["Ag", "2a", 0, 0, 0.3765], ["In", "4b", 0, 0.5, 0.2577], ["Sn", "2a", 0, 0, 0.6064]]}}, "notes_on_the_results": {"notes": ["The relaxed crystal is itself among the listed phases, one from OQMD.", "No moments survive from a start with parallel spins."]}, "run_times": {"relaxation_and_ground_state": ["The learned potential PET-MAD, first guess at the structure, which DFT may not use (5 atoms): 26 s on 4 vCPUs (Intel Xeon).", "r²SCAN single point, 4 runs (5 atoms): from 6 s (243 k-points, light settings) to 13 s (800 k-points) on 4 vCPUs (AMD EPYC), summing to 38 s.", "r²SCAN relaxation (5 atoms, 256 k-points, 7 steps): 17 s on 4 vCPUs (AMD EPYC).", "r²SCAN single point with band energies (5 atoms, 400 k-points, bands at 153 k-points): 21 s on 4 vCPUs (AMD EPYC).", "r²SCAN single point with density of states (5 atoms, 147 k-points, 1,176-point k-mesh for the density of states): 13 s on 4 vCPUs (AMD EPYC).", "r²SCAN+SOC single point with density of states (5 atoms, 147 k-points, 1,176-point k-mesh for the density of states): 18 s on 16 vCPUs (AMD EPYC).", "Together these used 12 vCPU-minutes."]}}